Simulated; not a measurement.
{"formula": "Cu2AlBSe4", "space_group": "I-4", "property": "point defect", "of": {"defect": "Mg on Cu's site", "site": ["Cu", "2c", 0, 0.5, 0.25]}, "method": {"name": "HSE06 supercell at one k-point, with the atoms held where r²SCAN left them after a search in PBEsol, and corrected for its size", "program": "VASP 6.6.1, with our DFT code for the band gap and the permittivities, and pydefect 0.10.1 for the correction"}, "notes": ["This Mg has its usual valence at a charge of +1, so at −1 the last electrons may be trapped on the host's atoms beside it, or lie in its own 3s shell. Only the nearest neighbours are listed, so longer bonds may be left out.", "The remaining notes are on the crystal's structure and ground state.", "r²SCAN puts Cu's and Ag's filled d levels too high, so such a compound's gap is typically 0.6 to 1.1 eV too narrow, and can close."], "caution": "Some of these results are doubtful; see the notes after them.", "values": {"host_band_gap_eV": 2.64, "stable_charges": [1, -1], "transition_levels": [{"charges": "+1/-1", "above_valence_band_eV": 2.26, "below_conduction_band_eV": 0.38}]}, "structure": {"cell": {"a": 5.424, "c": 10.442}, "sites": [["Cu", "2a", 0, 0, 0], ["Cu", "2c", 0, 0.5, 0.25], ["Al", "2b", 0, 0, 0.5], ["B", "2d", 0, 0.5, 0.75], ["Se", "8g", 0.222, 0.2754, 0.8645]], "relaxed_in": "r²SCAN", "starting_structure": "a calculated one from the Open Quantum Materials Database"}, "ground_state": {"method": "r²SCAN", "program": "our DFT code", "energy_above_hull_meV_per_atom": 35, "magnetic_order": "none"}, "notes_on_the_results": {"notes": ["Charges from +1 to −1 were calculated, in a supercell of 48 atoms whose images lie 10.0 Å apart. There, at one mean-value k-point, away from Γ, VASP relaxed eleven defect structures with PBEsol, and then, with r²SCAN, the best at each charge that the defect held. A relaxation stops, often at its first step in the second functional, once it is predicted to gain under 4 meV more in the first or 8 meV in the second, and that gain is counted. One that runs out of steps may have up to 50 meV left. The size correction (after Kumagai and Oba) uses a static permittivity of 9.5. Of two sites it is on the one that is lowest at a charge of +1, by 0.17 eV in PBEsol. Its other charges were started only there, and on another site its levels may differ.", "VASP then ran HSE06 on three of the defect's structures and on the perfect cell, with the atoms held. Those are the states that were stable in r²SCAN or might become so, and the hybrid hasn't tested any other charge. The valence-band top is the perfect cell's highest level, moved by r²SCAN's step from its k-point to the true top, and the gap of 2.6 eV is HSE06's by our DFT code.", "As the Fermi level rises through the gap, the defect's charge goes from +1 to −1. (+1/−1) lies 2.26 eV above the valence-band top and 0.38 eV below the conduction-band bottom. It takes more than one electron at once (negative U), and there the charge 0 lies 0.21 eV higher.", "Counting from the valence-band top, the study from r²SCAN's energies, in the same gap, has (+1/−1) at 2.18 eV.", "At a charge of +1, it has 4 Se at 2.55 Å, where Cu had 4 Se at 2.44 Å. At a charge of −1, it has 4 Se at 2.49 to 2.69 Å, 1 Cu at 2.56 Å and 1 Al at 2.97 Å, where Cu had 4 Se at 2.44 Å, and lies 0.3 Å off the site, and one Cu atom has moved 1.1 Å towards the defect's site.", "HSE06 often makes so wide a gap too narrow, by a few tenths of an eV or, in the widest, by over 2 eV, so levels may lie further from one edge or both than is given, and one just inside the true gap may be missed."], "on_the_method": {"known_error": "Twenty donors' levels were 0.13 eV from measured ones on average, but the eight deeper than 0.1 eV were 0.3 off and the worst 1.2."}}, "run_times": {"this_property": ["Our DFT code, r²SCAN single point (8 atoms, 75 k-points): 7 s on 4 vCPUs (AMD EPYC).", "Our DFT code, HSE06 single point with band energies (8 atoms, 75 k-points, bands at 3 k-points): 53 s on 16 vCPUs (AMD EPYC).", "Our DFT code, r²SCAN single point with band energies (8 atoms, 128 k-points, bands at 4 k-points): 8 s on 4 vCPUs (AMD EPYC).", "Our DFT code, r²SCAN DFPT Γ-point phonons, permittivity and Born charges with their ground state (8 atoms, 5×5×5 k-mesh, further k-points of its own for the field's response): 35 s on 16 vCPUs (AMD EPYC).", "pydefect, finite-size charge corrections, 12 runs: 1 to 2 s each on 4 vCPUs (AMD EPYC), summing to 23 s.", "Its runs, timed or not, include those on the perfect crystal, and the semilocal search for the defect's structures."]}}